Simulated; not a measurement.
{"fragment": "Ir", "formula": "Ir", "covered_by": "Al(CH3)*, 6 in the cell, or 5.9 a nm²", "face": "IrAl(110)", "about": "Part of a network of reactions for the thermal atomic layer deposition of IrAl on itself. The slab was cut from the crystal at rev-vdW-DF2's lattice (a = 3.006 Å), and is 6.5 Å thick, with its lowest 50% of atoms held and Al and Ir outermost. In rev-vdW-DF2 it had the lowest surface energy, by only 1 to 3%, of 8 endings of 5 low-index faces that aren't polar, each in its smallest cell, at chemical potentials midway between those of the film's equilibria with its two neighbouring solids. In rev-vdW-DF2's tests of this slab with Cl, CO and an adatom, a finer k-mesh than the energies' moved an energy of adsorption by up to 0.04 eV (2.2%), a wider cell (where the site was the same) by 0.02 eV (1.0%), and more held layers by 0.08 eV (4.1%), where the percentages are of those energies' mean size.", "method": "Plane-wave PAW DFT in our DFT code. rev-vdW-DF2 made the structures and vibrations, from starts that learned potentials proposed, and r²SCAN+rVV10, optB88-vdW and RPBE are single points on those structures. optB88-vdW is close kin to rev-vdW-DF2, so their agreement shows little. RPBE has no dispersion, so it binds large fragments too weakly, to the slab and to each other. A star marks what is adsorbed. Energies are electronic, with no zero-point energy unless they say so. PET-MAD ran with D3 dispersion. The slab is Al32Ir32, with its lowest 32 atoms held, in a cell of 1.02 nm² by 25 Å, with a dipole correction. Its k-mesh is 2×2 shifted for structures and 3×3 for energies, which are extrapolated from a Gaussian smearing of 0.2 eV. Each energy had a search for lower electronic states. rev-vdW-DF2's also tested for a magnet, and the other methods have spin only where it found one. In a bond or a structure the slab's atoms are marked (s) and the layer's (l), and z is from the slab's highest atom under the layer alone. Atoms count as bonded within 1.22 times the sum of their covalent radii plus 0.1 Å, and hollows of different stacking aren't told apart. Wavenumbers are with the slab held still, so by the reduced mass the stretch of a bond to one of its atoms is too low, by up to about half where that atom is much the lighter. The layer is held still too, so the stretch of a heavy atom's bond to one of its light atoms can be several times too low. The layer's copies are spectators, and whatever the equation names is added to them. Every structure has that same count, which stay whole on the slab but are arranged anew, and its energy is taken against the layer alone, as its own search arranged it, which needn't be the lowest way. What is added can squeeze the spectators into the rest of a small cell, which can cost more than on a wide face at this coverage. Only a metal atom that is added, bare or in a complex, may bond to spectators, and not if one of its ligands is their like. Any other bond to one counts as another species, and so as another step. Whether such a layer would form, or last at a process's temperature, isn't tested here.", "the_layer_alone_in_rev-vdW-DF2": {"copies_by_their_bonds": {"Al to 2 Al and 2 Ir": 6}}, "known_errors": ["Against 9 binding energies of H, O and small molecules on Ru, Rh and Ir, derived from measurements, the mean absolute error was 0.33 eV (29% of the mean size) in rev-vdW-DF2, 0.49 (43%) in r²SCAN+rVV10, 0.33 (29%) in optB88-vdW and 0.29 (25%) in RPBE. In rev-vdW-DF2, all of them were too strong. RPBE's error is mostly that of NH₃ and two alkanes, which it binds too weakly or not at all. In rev-vdW-DF2, 7 differences between them of over 0.2 eV (0.61 on average) were 25% off, and 100% had the right sign. So rev-vdW-DF2 missed our pass mark (0.2 eV and 25%, with differences under 50% off and 85% right in sign). Trends between faces are barely tested. No measured case had a halogen, a precursor or a large ligand, or was on Mo or a compound.", "That check is of clean faces. Among spectators only two values were checked, water's binding among O on Ru and CO's barrier to burning among O on Rh (with 0.44 of a layer, against the measured 0.5), and the mean absolute error was 0.18 eV (20% of the mean size) in rev-vdW-DF2, 0.33 (37%) in r²SCAN+rVV10, 0.18 (21%) in optB88-vdW and 0.27 (30%) in RPBE. These are too few for a pass.", "A lower arrangement may exist. A fragment that is no step's reactant has seldom had such a start.", "Of 161 random states and tops on covered faces, a search twice as long from another seed found one lower by over 0.1 eV for 29 (18%), by 1.12 eV at most, and only a higher one for 25. It found one for 1 of the 2 that had none.", "In 14 random cases with no spin in the narrower cells, VASP's r²SCAN+rVV10 gave the saddles' heights over their two ends within 0.008 eV of this program's on average (1.0% of their mean size), and 0.04 eV at worst."], "search": "The learned potential PET-MAD relaxed 72 starts, and then 32 changes to the lowest. Some were set aside, as a spectator broke up (6 starts). Another learned potential relaxed the lowest again. DFT relaxed 2 of the proposed structures.", "reaction": "Ir(solid) → Ir*", "its_energy_eV": {"covered": {"rev-vdW-DF2": -0.28, "r²SCAN+rVV10": -0.11, "optB88-vdW": -0.39, "RPBE": -0.22, "range": "0.28 eV, 112% of their mean size (0.28 eV without RPBE)", "signs": "agree"}, "clean": {"rev-vdW-DF2": 1.71, "r²SCAN+rVV10": 1.82, "optB88-vdW": 1.55, "RPBE": 1.53}}, "rise_from_the_clean_face_eV": {"rev-vdW-DF2": -1.98, "r²SCAN+rVV10": -1.93, "optB88-vdW": -1.95, "RPBE": -1.75, "range": "0.23 eV, 12% of their mean size (0.05 eV without RPBE)", "signs": "agree"}, "in_rev-vdW-DF2": {"bonded": "Ir to 2 Al and 2 Ir; Ir to a spectator's Al (×4)", "bonded_on_the_clean_face": "Ir to 2 Al and 2 Ir", "bonds_to_the_slab_Å": {"Ir1–Al(s)": [2.43, 2.44], "Ir1–Ir(s)": [2.87, 2.87]}, "bader_charge_e": -2.69, "work_function_eV": {"the_layer_alone": 4.0, "with_it": 4.49}, "wavenumbers_cm-1": "134 140 141", "to_the_nearest_spectators_Å": ["Ir1–Al(l) 2.54", "Ir1–Al(l) 2.54", "Ir1–Al(l) 2.57", "Ir1–Al(l) 2.58"], "structure_Å": "Ir1 0.00 0.00 1.70; Al(s) 0.90 1.28 -0.16; Al(s) -0.90 -1.28 -0.16; Ir(s) 1.84 -1.30 -0.08; Ir(s) -1.84 1.30 -0.08; Al(l) -0.82 2.39 2.00; Al(l) 0.82 -2.39 2.00; Al(l) -2.55 -0.30 1.95; Al(l) 2.55 0.29 1.95"}, "run_times": ["a search for a fragment's layers with the learned potential PET-MAD (124 atoms): 3,212 s on 16 vCPUs (AMD EPYC).", "anneals by molecular dynamics, and relaxations with a learned potential, and not DFT (94 atoms): 96 s on one shared H100.", "relaxations with a learned potential, and not DFT, 2 runs (94 to 95 atoms): 1 s each on one shared H100.", "rev-vdW-DF2 relaxation of a slab in our DFT code, 6 runs (94 to 95 atoms): 83 to 593 s each on 16 vCPUs (AMD EPYC, Intel Xeon).", "rev-vdW-DF2 single point on a slab in our DFT code, with a search for lower electronic states, 3 runs (94 to 95 atoms): 33 to 272 s each on 16 vCPUs (AMD EPYC).", "a search for a fragment's poses with the learned potential PET-MAD (65 atoms): 38 s on 16 vCPUs (AMD EPYC).", "a search for a fragment's poses among spectators with the learned potential PET-MAD (95 atoms): 323 s on 16 vCPUs (AMD EPYC).", "r²SCAN+rVV10 single point on a slab in our DFT code, with a search for lower electronic states, 2 runs (94 to 95 atoms): 112 to 151 s each on 16 vCPUs (AMD EPYC).", "optB88-vdW single point on a slab in our DFT code, with a search for lower electronic states, 2 runs (94 to 95 atoms): 38 to 57 s each on 16 vCPUs (AMD EPYC).", "RPBE single point on a slab in our DFT code, with a search for lower electronic states, 2 runs (94 to 95 atoms): 42 to 100 s each on 16 vCPUs (AMD EPYC, Intel Xeon).", "rev-vdW-DF2 force constants of an adsorbate by finite differences in our DFT code (95 atoms): 175 s on 16 vCPUs (Intel Xeon)."]}